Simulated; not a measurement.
{"step": "C6H6* → cyclo[CCHCHCHCHCH]* + H*", "abbreviations": {"C6H6": "benzene, C6H6"}, "face": "Ru(10-15)", "about": "Part of a network of reactions for the thermal atomic layer deposition of Ru on itself. The slab was cut from the crystal at rev-vdW-DF2's lattice (a = 2.711, c = 4.276 Å), and is 7.2 Å thick, with its lowest 50% of atoms held. It has narrow (0001) terraces, between steps of both close-packed sorts. In rev-vdW-DF2's tests of this slab with Cl, CO and an adatom, a finer k-mesh than the energies' moved an energy of adsorption by up to 0.01 eV (0.6%), a wider cell (where the site was the same) by 0.01 eV (0.6%), and more held layers by 0.13 eV (7.0%), where the percentages are of those energies' mean size.", "method": "Plane-wave PAW DFT in our DFT code. rev-vdW-DF2 made the structures and vibrations, from starts that learned potentials proposed, and r²SCAN+rVV10, optB88-vdW and RPBE are single points on those structures. optB88-vdW is close kin to rev-vdW-DF2, so their agreement shows little, and RPBE has no dispersion, so it binds large fragments too weakly. A star marks what is adsorbed. Each fragment is alone in its cell on a clean face, where a film that grows is crowded and rough. Energies are electronic, with no zero-point energy unless they say so. The slab is Ru80, with its lowest 40 atoms held, in a cell of 1.35 nm² by 22.5 Å, with a dipole correction. Its k-mesh is 2×2 shifted for structures and 3×3 for energies, which are extrapolated from a Gaussian smearing of 0.2 eV. Each energy had a search for lower electronic states. rev-vdW-DF2's also tested for a magnet, and the other methods have spin only where it found one. Wavenumbers are with the slab held still, so by the reduced mass the stretch of a bond to one of its atoms is too low, by up to about half where that atom is much the lighter. Reactants and products are each at their lowest found, and apart, from runs that aren't among those timed here. Free molecules and solids were relaxed in rev-vdW-DF2 too, in cells and meshes of their own, and each method has one cutoff for them and the slab. Atoms count as bonded within 1.22 times the sum of their covalent radii plus 0.1 Å, and hollows of different stacking aren't told apart.", "search": "The learned potential PET-MAD began 18 scans and 40 guesses with the bonds half made, and refined the lowest, which it also tried at 24 other places. Another learned potential climbed from 32 copies of the lowest tops. DFT tried 1 of the lowest paths, and a lower one may exist. Moves between sites and conformers are taken to be faster than the step. One calculator jumped between all these structures, which is the likely cause of any warning on its trajectory's energy.", "known_errors": ["Against 15 barriers of small molecules on Ru, Rh, Ir and NiAl, derived from measurements (three are those of functionals that match molecular beams, one of them RPBE), the mean absolute error was 0.41 eV (46% of the mean size) in rev-vdW-DF2, 0.50 (55%) in r²SCAN+rVV10, 0.35 (39%) in optB88-vdW and 0.16 (18%) in RPBE. On average rev-vdW-DF2 put the 7 from the gas 0.56 eV (77%) too low, the 5 splittings on the surface 0.29 eV (31%) too low and the 3 recombinations 0.28 eV (22%) too high. In rev-vdW-DF2, 29 differences between them of over 0.2 eV (0.87 on average) were 58% off, and 86% had the right sign. So rev-vdW-DF2 missed our pass mark (0.2 eV and 25%, with differences under 50% off and 85% right in sign). RPBE met it. Trends between faces are barely tested. No measured case had a halogen, a precursor or a large ligand, or was on Mo or a silicide.", "A random 162 steps were searched again on PET-MAD alone, about three times as hard and from another seed. In rev-vdW-DF2 its top was over 0.1 eV lower (about 14% of a typical barrier) in 24, and that much higher in 11. Only 10 of the lower ones were converged saddles that lead to the products, and those were at most 0.5 eV lower.", "As a test of the program alone, VASP made r²SCAN+rVV10 single points on the same structures for 1099 steps of smaller fragments without spin. Its barriers differed from our DFT code's by a mean 0.004 eV (0.6% of their mean size), and by at most 0.03."], "outcome": "The top is a saddle that was converged on DFT's forces, with a negative curvature along its mode. DFT relaxations from its two sides gave the structures before and after it. Those could stop at 0.05 eV/Å, so either may be a shelf and no true minimum.", "top_above_the_reactants_eV": {"rev-vdW-DF2": 0.43, "r²SCAN+rVV10": 0.34, "optB88-vdW": 0.57, "RPBE": 0.72, "range": "0.38 eV, 74% of their mean size (0.23 eV without RPBE)"}, "top_above_the_free_molecule_eV": {"rev-vdW-DF2": -2.1, "r²SCAN+rVV10": -2.54, "optB88-vdW": -1.8, "RPBE": -0.21, "range": "2.33 eV, 140% of their mean size (0.74 eV without RPBE)", "signs": "agree"}, "reaction_energy_eV": {"rev-vdW-DF2": -0.25, "r²SCAN+rVV10": -0.39, "optB88-vdW": -0.13, "RPBE": 0.03, "range": "0.42 eV, 210% of their mean size (0.26 eV without RPBE)", "signs": "too near zero to tell"}, "rates": {"about": "By transition-state theory, at kT/h over the highest in free energy of the top and the two sides, with no tunnelling, diffusion or count of equivalent paths. Where two fragments meet, a constant is per site, and is to be multiplied by both coverages. The adsorbate's atoms vibrate harmonically on a rigid slab, with imaginary modes and those under 50 cm⁻¹ raised to that, which understates the entropy of what is loosely bound.", "°C": [200, 300, 400], "forward": {"rev-vdW-DF2_zero_point_change_to_the_top_eV": -0.18, "rev-vdW-DF2_prefactor_over_the_top_at_300_°C_per_s": "2.0e+12", "log10_rate_constant_per_s": {"rev-vdW-DF2": [9.6, 10.1, 10.5], "r²SCAN+rVV10": [10.5, 10.9, 11.1], "optB88-vdW": [8.1, 8.9, 9.4], "RPBE": [6.5, 7.5, 8.3], "range": [4.0, 3.4, 2.8], "range_without_RPBE": [2.4, 2.0, 1.7]}}, "backward": {"rev-vdW-DF2_zero_point_change_to_the_top_eV": -0.01, "rev-vdW-DF2_prefactor_over_the_top_at_300_°C_per_s": "7.4e+12", "log10_rate_constant_per_s": {"rev-vdW-DF2": [5.7, 7.0, 7.9], "r²SCAN+rVV10": [5.1, 6.5, 7.5], "optB88-vdW": [5.5, 6.8, 7.7], "RPBE": [5.6, 6.9, 7.8], "range": [0.6, 0.5, 0.4], "range_without_RPBE": [0.6, 0.5, 0.4]}}, "from_the_gas": {"about": "Of an ideal gas that is trapped at every collision, and then either leaves or takes this step, on 15 sites a nm².", "collisions_per_site_and_s_at_10_Pa": [9100.0, 8300.0, 7700.0], "log10_chance_per_collision": {"rev-vdW-DF2": [0.0, 0.0, 0.0], "r²SCAN+rVV10": [0.0, 0.0, 0.0], "optB88-vdW": [0.0, 0.0, 0.0], "RPBE": [-0.4, -0.9, -1.2], "range": [0.4, 0.9, 1.2], "range_without_RPBE": [0.0, 0.0, 0.0]}}}, "in_rev-vdW-DF2": {"apart": {"C6H6*": "C to 1 Ru (×5)", "cyclo[CCHCHCHCHCH]*": "C to 3 Ru; C to 1 Ru (×4); C to 2 Ru", "H*": "H to 2 Ru"}, "along_the_path": {"before": {"eV_against_the_top_on_the_structures_mesh": -0.13, "parting_C1–H2_Å": 1.18, "bonded": "C to 1 Ru (×5); H to 1 Ru; C to 2 Ru"}, "top": {"eV_against_the_top_on_the_structures_mesh": 0.0, "parting_C1–H2_Å": 1.51, "bonded": "C to 3 Ru; H to 1 Ru; C to 1 Ru (×4); C to 2 Ru"}, "after": {"eV_against_the_top_on_the_structures_mesh": -0.61, "parting_C1–H2_Å": 2.87, "bonded": "C to 3 Ru; H to 3 Ru; C to 1 Ru (×4); C to 2 Ru"}}, "at_the_top": {"bonds_to_the_slab_Å": {"C1–Ru(s)": [2.06, 2.5, 2.51], "H2–Ru(s)": [1.68], "C3–Ru(s)": [2.35], "C5–Ru(s)": [2.11], "C7–Ru(s)": [2.48, 2.49], "C9–Ru(s)": [2.11], "C11–Ru(s)": [2.36]}, "own_bonds_Å": {"C1–C3": 1.45, "C3–C5": 1.46, "C5–C7": 1.44, "C7–C9": 1.44, "C1–C11": 1.45, "C9–C11": 1.46}, "bader_charge_e": -0.61, "bader_charges_e": {"C1": -0.21, "C3": -0.12, "C5": -0.13, "C7": -0.11, "C9": -0.13, "C11": -0.12}, "work_function_eV": {"clean": 4.87, "with_it": 4.33}, "d_band_centre_of_the_bonded_atoms_when_clean_eV": -1.45, "largest_move_of_a_slab_atom_Å": 0.14, "wavenumbers_cm-1": "805i 96 163 185 259 277 300 467 478 531 554 590 614 722 733 793 797 856 885 932 961 968 1088 1108 1201 1293 1317 1334 1360 1396 1778 2975 2977 3030 3030 3093", "structure_Å": "C1 0.00 0.00 0.58; H2 -1.44 -0.16 1.02; C3 0.50 1.31 0.94; H4 -0.24 2.10 1.12; C5 1.75 1.45 1.66; H6 1.88 2.33 2.31; C7 2.55 0.28 1.91; H8 3.40 0.37 2.60; C9 2.03 -1.04 1.66; H10 2.34 -1.87 2.31; C11 0.77 -1.17 0.94; H12 0.22 -2.10 1.12; Ru(s) 0.80 -1.30 -1.41; Ru(s) 0.50 1.43 -1.41; Ru(s) -1.65 -0.18 -0.65; Ru(s) 2.89 1.70 -0.10; Ru(s) 3.18 -1.05 -0.10"}}, "notes": ["No barrier was sought between the gas and its adsorbed state."], "run_times": ["a search for a fragment's poses with the learned potential PET-MAD (92 atoms): 606 s on 16 vCPUs (AMD EPYC).", "a search for a step's saddles with the learned potential PET-MAD (92 atoms): 998 s on 16 vCPUs (AMD EPYC).", "rev-vdW-DF2 search for a saddle and its ends in our DFT code, with the learned potential PET-MAD choosing the steps (92 atoms): 1,112 s on 16 vCPUs (Intel Xeon).", "rev-vdW-DF2 relaxation of a slab in our DFT code (80 atoms): 45 s on 16 vCPUs (AMD EPYC).", "rev-vdW-DF2 single point on a slab in our DFT code, with a search for lower electronic states, 3 runs (80 to 92 atoms): 29 to 434 s each on 16 vCPUs (AMD EPYC).", "r²SCAN+rVV10 single point on a slab in our DFT code, with a search for lower electronic states, 2 runs (80 to 92 atoms): 156 to 618 s each on 16 vCPUs (AMD EPYC, Intel Xeon).", "optB88-vdW single point on a slab in our DFT code, with a search for lower electronic states, 2 runs (80 to 92 atoms): 54 to 72 s each on 16 vCPUs (AMD EPYC).", "RPBE single point on a slab in our DFT code, with a search for lower electronic states, 2 runs (80 to 92 atoms): 37 to 106 s each on 16 vCPUs (AMD EPYC, Intel Xeon).", "searches for saddles and their ends with a learned potential, and not DFT (92 atoms): 23 s on one shared H100.", "rev-vdW-DF2 force constants of an adsorbate by finite differences in our DFT code, 2 runs (92 atoms): 712 to 859 s each on 16 vCPUs (AMD EPYC)."]}